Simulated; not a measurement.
{"formula": "VCrMnAl", "space_group": "F-43m", "property": "surface energy and work function", "of": {"face": "(1 0 0)", "terminations": ["CrMn, with VAl at 1.49 Å beneath it as cut", "VAl, with CrMn at 1.48 Å beneath it as cut"]}, "method": {"name": "r²SCAN on a slab", "program": "dft", "known_error": "In our r²SCAN tests on four faces of Fe and Ni, work functions were 0.25 to 1.0 eV too low, and Fe's mean surface energy matched measurement; other magnets' are untested."}, "notes": ["The slab was started in the crystal's magnetic order, and no other was tried at the face.", "The surface stress is rough: in our test on one face of a metal, it went from 0.8 to 1.9 N/m with the mesh and the thickness.", "The moments are sizes, for each element's outermost atoms, however deep those lie. Each is within a sphere whose radius is about 0.4 of its atom's shortest bond, so a change in that bond at the face changes the value by that alone.", "The cut breaks 11.3 Cr–Al (2.57 Å), 11.3 Cr–Mn (2.97 Å), 11.3 Mn–Al (2.57 Å), 11.3 V–Al (2.97 Å), 11.3 V–Cr (2.57 Å) and 11.3 V–Mn (2.57 Å) bonds per nm², for the two new faces together.", "The slab's two sides differ, so its energy and stress are their means, and any pair of numbers is in the order of the terminations.", "The slab is bare and stoichiometric. A learned potential (PET-OMat) chose its cut and starting positions, from which r²SCAN relaxed it, with its middle held. A reconstruction may have been missed, and no other thickness was tried.", "The remaining notes are on the crystal's structure and ground state.", "r²SCAN can give a metal moments that are too large, or that the real one lacks, and can choose the wrong order."], "structure": {"cell": {"a": 5.94}, "sites": [["V", "4a", 0, 0, 0], ["Cr", "4c", 0.25, 0.25, 0.25], ["Mn", "4d", 0.75, 0.75, 0.75], ["Al", "4b", 0.5, 0.5, 0.5]], "relaxed_in": "r²SCAN", "starting_structure": "a calculated one from the Open Quantum Materials Database", "slab": {"atoms": 16, "thickness_A": 11.9, "surface_cell": {"a": 4.2, "b": 4.2, "gamma": 90.0}}}, "values": {"mean_surface_energy_J_per_m2": 2.13, "work_function_eV": [3.83, 3.47], "mean_tensile_surface_stress_averaged_over_directions_N_per_m": 1.1, "outer_atoms_move_out_from_slab_middle_A": [{"Cr": 0.22, "Mn": 0.18}, {"V": -0.1, "Al": -0.03}], "moment_within_spheres_of_topmost_atoms_μB": [{"Cr": 3.58, "Mn": 3.98, "V": 1.95}, {"Cr": 2.11, "Mn": 2.54, "V": 2.13}], "their_moment_within_spheres_in_the_crystal_μB": [{"Cr": 2.22, "Mn": 2.53, "V": 1.59}, {"Cr": 2.22, "Mn": 2.53, "V": 1.59}]}, "ground_state": {"method": "r²SCAN", "program": "dft", "energy_above_hull_meV_per_atom": 0, "magnetic_order": "ferrimagnetic"}, "run_times": {"this_property": ["The learned potential PET-OMat, first guess at the structure, which DFT may not use (4 atoms): 14 s on 4 vCPUs (Intel Xeon).", "The learned potential PET-OMat, screening and relaxations of candidate slabs, 3 runs (at most 96 atoms): from 21 s (1 face) to 58 s (7 faces) on 16 vCPUs (AMD EPYC), summing to 1.7 min.", "r²SCAN relaxation in a fixed cell, 4 runs (spin-polarised, cell with vacuum): from 25 s (12 atoms, 81 k-points, 6 steps) to 82 s (24 atoms, 45 k-points, 6 steps) on 16 vCPUs, summing to 3.2 min.", "r²SCAN single point, 5 runs (spin-polarised): from 17 s (12 atoms, 169 k-points, cell with vacuum) to 2.2 min (24 atoms, 104 k-points, cell with vacuum) on 16 vCPUs (AMD EPYC), summing to 5.5 min.", "r²SCAN single point, 3 runs (4 atoms, spin-polarised): from 74 s (3,211 k-points) to 2.5 min (4,030 k-points) on 4 vCPUs (AMD EPYC), summing to 5.1 min.", "Together these used 3.1 vCPU-hours.", "These runs were for 4 cuts of its faces together."]}}